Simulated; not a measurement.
{"formula": "MgSeO3", "space_group": "Pnma", "property": "point defect", "of": {"defect": "Li on Mg's site"}, "method": {"name": "r²SCAN supercell at one k-point, searched from several starting structures in PBEsol, corrected for its size, and set against HSE06's band edges", "program": "VASP 6.6.1, with our DFT code for the band edges and the permittivity, and pydefect 0.10.1 for the correction", "known_error": "Twenty-four acceptors' levels were 0.26 eV from measured ones on average, and mostly too deep, and localised holes were up to 0.8 eV too deep; formation energies were 0.5 eV off for Schottky and Frenkel pairs, nearly all in halides, and a like calculation of neutral oxygen vacancies was 0.8 eV off."}, "notes": ["Charges from +3 to −1 were calculated, in a supercell of 80 atoms whose images lie 10.0 Å apart. There, at one mean-value k-point, away from Γ, VASP relaxed 16 defect structures with PBEsol, and then, with r²SCAN, the best at each charge that the defect held. A relaxation stops, often at its first step in the second functional, once it is predicted to gain under 4 meV more in the first or 8 meV in the second, and that gain is counted. One that runs out of steps may have up to 50 meV left. The size correction (after Kumagai and Oba) uses a static permittivity of 7.2 to 10.6 by axis.", "The remaining notes are on the crystal's structure and ground state.", "A real form can lie above another if it is made at high pressure or temperature. DFT can also misrank two forms, as r²SCAN puts rutile above anatase, and hcp Co above bcc.", "The gap in r²SCAN is typically 20 to 30% too narrow, by our tests."], "caution": "Some of these results are doubtful; see the notes after them.", "values": {"host_band_gap_eV": 5.61, "stable_charges": [0, -1], "further_charges_may_be_stable": true, "transition_levels": [{"charges": "0/-1", "above_valence_band_eV": 1.02, "below_conduction_band_eV": 4.6, "kind": "hole localised at the defect"}], "formation_energy_with_fermi_level_at_valence_band_top_eV": {"0": 1.58, "-1": 2.6}, "formation_energy_with_fermi_level_in_mid_gap_eV": -0.21, "growth_for_these_energies": {"favours_the_defect": "most", "chemical_potentials_from_elements_at_0_K_eV": {"Li": -3.48, "Mg": -5.12}, "in_equilibrium_with": ["O₂ gas at 1000 K and 1 bar", "solid MgSe₂O₅ from the Materials Project", "solid Li₂Mg₃(SeO₃)₄ (structure by analogy)"]}, "unpaired_electrons": {"0": 1, "-1": 0}}, "structure": {"cell": {"a": 5.933, "b": 7.663, "c": 5.004}, "sites": [["Mg", "4a", 0, 0, 0], ["Se", "4c", 0.0224, 0.25, 0.4819], ["O", "4c", 0.0691, 0.25, 0.8208], ["O", "8d", 0.1825, 0.0787, 0.3619]], "relaxed_in": "r²SCAN", "starting_structure": "a calculated one from the Materials Project"}, "ground_state": {"method": "r²SCAN", "program": "our DFT code", "energy_above_hull_meV_per_atom": 37, "magnetic_order": "none"}, "notes_on_the_results": {"notes": ["Aligned by the mean electrostatic potential, HSE06's valence-band top lies 0.59 eV below r²SCAN's, and its conduction-band bottom 0.39 eV above r²SCAN's, whose gap is 4.63 eV with the supercell's settings. Unless it is said below, a deep level stays put while those edges move, so its depth changes by that edge's shift.", "At the level (0/−1) the hole is localised on and around one Se (one with 3 O neighbours). Its energy is taken from the orbital that it empties, in the distorted cell with that orbital filled, since r²SCAN would spread it out, and moves with the valence-band top from r²SCAN to HSE06. In our tests holes that spread this far over their neighbours came out 0.2 to 0.3 eV too deep in a cell of the usual size. It isn't known whether the defect can turn positive, since no starting structure put a second hole into the first one's distortion.", "At a charge of −1, it has 6 O at 2.13 to 2.33 Å, where Mg had 6 O at 2.09 to 2.19 Å. At a charge of 0 the defect has the localised hole. 30% of its orbital is on one Se, with 52% in all on three O nearby. The Se's 3 bonds to O, of 1.70 to 1.75 Å, shorten by 0.05 Å. Farther out, one Li at 3.20 Å moves most, by 0.19 Å outwards.", "The following capture's numbers are only for information, and aren't settled, since the carrier is loosely trapped, and in GaN such a one's emission came out 0.8 eV too low. At a charge of 0 the defect can capture an electron from the conduction-band bottom, which frees 4.60 eV. The atoms then move, by 1.7 amu^½ Å in mass-weighted distance, and give 0.94 eV to phonons, so the emission peaks at 3.65 eV. Of that relaxation, 0.33 eV is the correction for the cell's size, mostly for the ions' polarisation beyond it. The motion and its forces are only those within the cell. By the forces that set off that motion, the phonons' mean energy is 76 meV, and so the Huang–Rhys factor is 12. That makes the band 0.63 eV wide at half its height in the cold, and 0.67 eV at 300 K. The two states' parabolas cross 3.5 eV up, which is the classical barrier to capture without light. Any error in HSE06's gap passes into these energies.", "These further numbers aren't settled. A state at a charge of +2 isn't counted, since this method can't put a further, loosely held hole on the same footing as the trapped first one. If it is counted, then by r²SCAN's own states, at +3, +2, +1, 0 and −1, without the trapped one, (+2/0) lies 0.01 eV above the valence-band top. A carrier in a wide orbital is counted from its band edge there, and moves with it from r²SCAN to HSE06. The energy of so spread a hole depends on the cell. At its one k-point, the perfect crystal's highest filled level lies 0.17 eV below the valence-band top.", "By this method a hole also traps itself in the perfect crystal, by 0.47 eV, so no more than the rest of its depth binds it to the defect.", "With the Fermi level at the valence-band top, the formation energy is 2.80 eV at a charge of +1. By these runs that charge is never stable, and in a larger cell the defect may not keep it.", "O₂ is taken as no richer than at 1000 K and 1 bar, and all else is at 0 K. With the Fermi level less than 3.01 eV below the conduction-band bottom its energy is below zero, so it would form until it had pushed the Fermi level back.", "Only the nearest neighbours are listed, so longer bonds may be left out. HSE06 often makes so wide a gap too narrow, by a few tenths of an eV or, in the widest, by over 2 eV, so levels may lie further from one edge or both than is given, and one just inside the true gap may be missed. The edges' error also passes into the formation energies of charged states, and of those with a shallow or localised carrier.", "The remaining notes are on the crystal's structure and ground state.", "The crystal lies 37 meV per atom above another structure of this formula, one built by analogy with a form of NiSeO₃, in space group C2/c."]}, "run_times": {"this_property": ["Our DFT code, r²SCAN single point (20 atoms, 54 k-points): 10 s on 4 vCPUs (AMD EPYC).", "Our DFT code, HSE06 single point with band energies (20 atoms, 24 k-points, bands at 2 k-points): 53 s on 16 vCPUs (AMD EPYC).", "Our DFT code, r²SCAN single point with band energies (20 atoms, 96 k-points, bands at 4 k-points): 14 s on 4 vCPUs (AMD EPYC).", "Our DFT code, r²SCAN DFPT Γ-point phonons, permittivity and Born charges with their ground state (20 atoms, 54 k-points, further k-points of its own for the field's response): 34 s on 16 vCPUs (AMD EPYC).", "pydefect, finite-size charge corrections, 25 runs: 2 to 3 s each on 4 vCPUs (AMD EPYC), summing to 54 s.", "Its runs, timed or not, include those on the perfect crystal, and any on an element, but not those behind its hull of competing phases."]}}